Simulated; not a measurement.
{"formula": "Cu4AuGa", "space_group": "Pmmn", "property": "electric field gradients and quadrupole couplings", "method": {"name": "r²SCAN", "program": "dft", "known_error": "These runs use's own PAW data, which differ from the ground state's."}, "notes": ["The gradients are for atoms at rest. Vzz is the tensor's principal value of largest size. A coupling is the size of eQVzz/h, for the isotope's tabulated quadrupole moment Q (Stone, IAEA, INDC(NDS)-0833, 2021). A site's number counts its element's sites in the structure's order.", "Spin–orbit coupling is left out, which can move the gradients at and beside Au. In our tests it moved some heavy elements' by next to nothing, and Bi's in Bi₂Se₃ by over half."], "caution": "Some of these results are doubtful; see the notes after them.", "values": {"sites": {"Cu1": {"Vzz_1e21_V_per_m2": 1.81, "asymmetry": 0.5, "isotope": "63Cu", "quadrupole_coupling_size_MHz": 9.61, "highest_NQR_line_MHz": 5.0}, "Cu2": {"Vzz_1e21_V_per_m2": -2.12, "asymmetry": 0.07, "isotope": "63Cu", "quadrupole_coupling_size_MHz": 11.3, "highest_NQR_line_MHz": 5.65}, "Au": {"Vzz_1e21_V_per_m2": 6.54, "asymmetry": 0.3, "Vzz_axis": "along c (towards a neighbouring Ga)", "isotope": "197Au", "quadrupole_coupling_size_MHz": 86.5, "highest_NQR_line_MHz": 43.9}, "Ga": {"Vzz_1e21_V_per_m2": -1.45, "asymmetry": 0.59, "isotope": "69Ga", "quadrupole_coupling_size_MHz": 6.01, "highest_NQR_line_MHz": 3.17}}}, "structure": {"origin_choice": 2, "cell": {"a": 3.676, "b": 7.95, "c": 5.346}, "sites": [["Cu", "4e", 0.25, 0.5746, 0.1185], ["Cu", "4e", 0.25, 0.5846, 0.6318], ["Au", "2a", 0.25, 0.25, 0.6314], ["Ga", "2a", 0.25, 0.25, 0.1257]], "relaxed_in": "r²SCAN", "starting_structure": "a calculated one from the Alexandria database"}, "ground_state": {"method": "r²SCAN", "program": "dft", "energy_above_hull_meV_per_atom": 14, "magnetic_order": "none"}, "notes_on_the_results": {"notes": ["At Au, a coarser mesh of k-points changes the gradient by 6%.", "By Löwdin's projections in the DFT code, Au's d orbitals hold 9.69 electrons, and dxy + dx²−y² − (dxz + dyz)/2 − dz² is +0.06, with z along the axis of Vzz. These counts move charge from anions to cations, so they compare only between sites with like neighbours, and to about 0.03 electron. A positive imbalance makes Vzz more positive, but uneven p orbitals, which aren't counted, often outweigh it.", "The gradient at Au is less sure than the known error says. Those of linear gold(I) were 11 to 38% too small, and those of square-planar gold(III) up to 1.9 mm/s off, most of all where the measured one is near zero.", "At Cu1, Cu2 and Ga, a coarser mesh of k-points may change the gradient by up to a quarter, or by 0.04 × 10²¹ V/m² where it is small."]}, "run_times": {"this_property": ["r²SCAN single point with electric field gradients (12 atoms, 1,170 k-points): 60 s on 4 vCPUs (Intel Xeon).", "r²SCAN single point with electric field gradients on a coarser k-mesh as a check (12 atoms, 560 k-points): 33 s on 4 vCPUs (Intel Xeon).", "r²SCAN single point (12 atoms, 560 k-points): 66 s on 4 vCPUs (AMD EPYC).", "Together these used 11 vCPU-minutes."]}}